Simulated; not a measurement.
{"formula": "PbCdOCl2", "space_group": "P2_1/c", "property": "phonon spectrum", "method": {"name": "harmonic phonons by finite displacements in r²SCAN", "program": "The DFT code for the forces and phonopy 4.13 for the interpolation, with our own scripts for the force constants and sums", "known_error": "In our tests of r²SCAN on insulators without moments, the highest optical frequency at Γ, without any longitudinal shift, was typically 1.3% from the measured one (91 crystals) and the entropy at 298 K 1.2% (62), with nine in ten within about 6 and 4%, but one soft polar mode was 30% too low."}, "notes": ["The force constants are from frozen waves at 8 distinct wavevectors, on a superlattice that is at least 11 Å across.", "The LO–TO splitting is from Born charges and ε∞ found by perturbation theory with r²SCAN.", "The optical frequencies at Γ are without the shift of the longitudinal modes.", "The sums over the modes are given whether or not the crystal survives to each temperature, and leave out anharmonicity and thermal expansion.", "An instability between the calculated wavevectors could be missed, as could a weak one to a uniform strain.", "The Debye temperature is that of a Debye spectrum with the same mean frequency, and can lie far from the usual one, which rests on the sound waves.", "The dispersion's lines are in the reciprocal axes of the conventional cell, and run from Γ up to the wave that doubles the primitive cell. A point with * is interpolated, which is least sure for the lowest branches, and can make a real mode imaginary. At ζ = 0 the longitudinal modes have their shift for that direction.", "Wavevectors q are in the reciprocal axes of the conventional cell.", "The vibrations are calculated without spin–orbit coupling, which can shift them with such heavy atoms.", "The remaining notes are on the crystal's structure and ground state.", "The gap in r²SCAN is typically 20 to 30% too narrow, by our tests.", "With spin–orbit coupling a gap in r²SCAN is usually too narrow, so it needn't be nearer the real one than the gap without."], "values": {"has_imaginary_modes": false, "highest_frequency_cm-1": 505, "optical_frequencies_at_gamma_cm-1": [25, 27, 33, 38, 59, 62, 64, 65, 68, 69, 69, 73, 75, 77, 78, 82, 84, 88, 95, 98, 103, 103, 111, 113, 118, 124, 129, 130, 132, 134, 140, 143, 155, 158, 159, 161, 170, 183, 208, 209, 218, 229, 230, 234, 235, 328, 332, 341, 343, 355, 356, 408, 408, 422, 456, 500, 504], "highest_longitudinal_frequency_at_gamma_cm-1": 505, "frequencies_at_zone_boundary_cm-1": {"q = (0, 1/2, 0)": [17, 17, 18, 18, 33, 33, 40, 40, 64, 64, 66, 66, 73, 73, 74, 74, 77, 77, 84, 84, 92, 92, 100, 100, 112, 112, 117, 117, 122, 122, 132, 132, 142, 142, 153, 153, 159, 159, 166, 166, 208, 208, 219, 219, 230, 230, 234, 234, 331, 331, 342, 342, 356, 356, 408, 408, 457, 457, 502, 502], "q = (1/2, 1/2, 0)": [25, 25, 32, 32, 39, 39, 60, 60, 61, 61, 64, 64, 70, 70, 73, 73, 76, 76, 82, 82, 91, 91, 101, 101, 108, 108, 119, 119, 122, 122, 125, 125, 143, 143, 153, 153, 159, 159, 168, 168, 189, 189, 209, 209, 236, 236, 260, 260, 329, 329, 343, 343, 358, 358, 420, 420, 434, 434, 500, 500], "q = (1/2, 0, 0)": [25, 26, 29, 34, 35, 48, 57, 60, 61, 61, 64, 65, 68, 70, 72, 72, 74, 76, 81, 84, 90, 99, 100, 103, 106, 110, 110, 120, 120, 123, 130, 132, 136, 146, 150, 154, 154, 161, 166, 172, 188, 191, 208, 209, 236, 236, 258, 262, 328, 330, 342, 344, 358, 358, 421, 422, 432, 434, 498, 501], "q = (0, 1/2, 1/2)": [31, 31, 34, 34, 45, 45, 52, 52, 54, 54, 59, 59, 71, 71, 72, 72, 87, 87, 89, 89, 96, 96, 97, 97, 110, 110, 111, 111, 127, 127, 131, 131, 145, 145, 148, 148, 154, 154, 175, 175, 193, 193, 207, 207, 232, 232, 233, 233, 344, 344, 346, 346, 408, 408, 409, 409, 471, 471, 474, 474], "q = (0, 0, 1/2)": [31, 31, 34, 34, 44, 44, 48, 48, 57, 57, 60, 60, 68, 68, 75, 75, 83, 83, 91, 91, 94, 94, 100, 100, 108, 108, 111, 111, 125, 125, 134, 134, 144, 144, 149, 149, 152, 152, 176, 176, 193, 193, 207, 207, 232, 232, 233, 233, 344, 344, 346, 346, 405, 405, 412, 412, 463, 463, 483, 483], "q = (1/2, 1/2, 1/2)": [33, 33, 38, 38, 44, 44, 55, 55, 58, 58, 60, 60, 71, 71, 74, 74, 84, 84, 86, 86, 91, 91, 94, 94, 107, 107, 113, 113, 126, 126, 127, 127, 146, 146, 151, 151, 158, 158, 173, 173, 191, 191, 208, 208, 240, 240, 242, 242, 345, 345, 346, 346, 409, 409, 412, 412, 460, 460, 462, 462], "q = (1/2, 0, 1/2)": [35, 35, 35, 35, 44, 44, 54, 54, 58, 58, 61, 61, 72, 72, 73, 73, 83, 83, 84, 84, 91, 91, 100, 100, 103, 103, 116, 116, 125, 125, 128, 128, 146, 146, 147, 147, 159, 159, 173, 173, 191, 191, 208, 208, 240, 240, 242, 242, 345, 345, 346, 346, 410, 410, 411, 411, 459, 459, 462, 462]}, "dispersion_cm-1": {"(ζ, 0, 0)": {"ζ = 0": [0, 0, 0, 25, 27, 33, 38, 59, 64, 64, 65, 68, 69, 69, 73, 77, 78, 78, 84, 85, 88, 98, 103, 103, 111, 112, 113, 118, 124, 129, 130, 132, 136, 140, 150, 155, 158, 159, 161, 170, 183, 208, 209, 220, 229, 234, 235, 267, 328, 332, 343, 343, 356, 357, 408, 422, 436, 456, 500, 504], "ζ = 1/4*": [16, 17, 26, 34, 36, 37, 39, 57, 62, 63, 64, 65, 69, 71, 74, 75, 77, 79, 82, 84, 90, 98, 100, 103, 106, 111, 111, 120, 122, 125, 129, 133, 136, 146, 150, 154, 155, 162, 163, 171, 187, 199, 209, 209, 235, 235, 249, 265, 328, 331, 342, 344, 357, 357, 415, 421, 435, 444, 499, 502], "ζ = 1/2": [25, 26, 29, 34, 35, 48, 57, 60, 61, 61, 64, 65, 68, 70, 72, 72, 74, 76, 81, 84, 90, 99, 100, 103, 106, 110, 110, 120, 120, 123, 130, 132, 136, 146, 150, 154, 154, 161, 166, 172, 188, 191, 208, 209, 236, 236, 258, 262, 328, 330, 342, 344, 358, 358, 421, 422, 432, 434, 498, 501]}, "(0, ζ, 0)": {"ζ = 0": [0, 0, 0, 25, 27, 33, 38, 59, 62, 65, 66, 69, 69, 71, 73, 75, 77, 78, 82, 84, 88, 95, 98, 103, 108, 113, 114, 118, 124, 129, 130, 134, 140, 141, 143, 158, 159, 159, 161, 170, 208, 209, 218, 221, 229, 230, 234, 235, 330, 332, 341, 343, 355, 356, 408, 408, 456, 457, 500, 505], "ζ = 1/4*": [9, 10, 17, 23, 25, 34, 37, 51, 63, 65, 65, 68, 71, 71, 74, 75, 76, 79, 82, 86, 88, 94, 99, 102, 109, 113, 115, 118, 123, 126, 130, 134, 141, 141, 147, 157, 158, 159, 163, 169, 208, 209, 218, 220, 230, 230, 234, 235, 331, 331, 341, 343, 356, 356, 408, 408, 456, 457, 501, 504], "ζ = 1/2": [17, 17, 18, 18, 33, 33, 40, 40, 64, 64, 66, 66, 73, 73, 74, 74, 77, 77, 84, 84, 92, 92, 100, 100, 112, 112, 117, 117, 122, 122, 132, 132, 142, 142, 153, 153, 159, 159, 166, 166, 208, 208, 219, 219, 230, 230, 234, 234, 331, 331, 342, 342, 356, 356, 408, 408, 457, 457, 502, 502]}, "(0, 0, ζ)": {"ζ = 0": [0, 0, 0, 25, 27, 33, 38, 59, 64, 65, 68, 69, 69, 73, 74, 76, 77, 78, 84, 88, 91, 98, 103, 103, 103, 111, 113, 118, 124, 129, 130, 132, 140, 140, 148, 155, 159, 161, 161, 170, 183, 208, 209, 219, 229, 230, 234, 235, 328, 332, 341, 343, 356, 397, 408, 422, 456, 462, 500, 504], "ζ = 1/4*": [18, 19, 29, 38, 39, 43, 43, 54, 56, 57, 59, 61, 67, 72, 72, 77, 78, 84, 92, 92, 96, 98, 98, 99, 107, 108, 112, 117, 125, 128, 129, 134, 137, 142, 149, 155, 156, 158, 169, 172, 187, 201, 208, 210, 230, 232, 233, 234, 334, 337, 344, 347, 391, 399, 417, 419, 438, 467, 492, 498], "ζ = 1/2": [31, 31, 34, 34, 44, 44, 48, 48, 57, 57, 60, 60, 68, 68, 75, 75, 83, 83, 91, 91, 94, 94, 100, 100, 108, 108, 111, 111, 125, 125, 134, 134, 144, 144, 149, 149, 152, 152, 176, 176, 193, 193, 207, 207, 232, 232, 233, 233, 344, 344, 346, 346, 405, 405, 412, 412, 463, 463, 483, 483]}}, "density_of_states": {"bin_width_cm-1": 40, "percent_of_modes": [8, 20, 19, 16, 7, 8, 2, 0, 7, 2, 6, 3, 3]}, "mean_frequency_cm-1": 172, "mean_frequency_by_element_cm-1": {"Pb": 75, "Cd": 113, "O": 386, "Cl": 144}, "debye_temperature_of_the_mean_frequency_K": 331, "widest_gap_cm-1": 62, "branch_groups": [{"branches": 44, "range_cm-1": [0, 221], "kinetic_energy_percent": {"Cl": 47, "Pb": 27, "Cd": 25}}, {"branches": 4, "range_cm-1": [229, 266], "kinetic_energy_percent": {"Cl": 80, "Cd": 18}}, {"branches": 12, "range_cm-1": [328, 505], "kinetic_energy_percent": {"O": 94}}], "zero_point_energy_meV_per_atom": 32.1, "vibrational_free_energy_meV_per_atom": {"50 K": 31, "100 K": 25, "200 K": 1, "298 K": -33, "600 K": -180, "1000 K": -434}, "vibrational_entropy_J_per_K_mol_atoms": {"50 K": 6.8, "100 K": 15.8, "200 K": 28.9, "298 K": 37.8, "600 K": 54.4, "1000 K": 67.0}, "isochoric_heat_capacity_J_per_K_mol_atoms": {"50 K": 9.9, "100 K": 16.2, "200 K": 21.2, "298 K": 23.0, "600 K": 24.4, "1000 K": 24.7}, "isochoric_specific_heat_at_298_K_J_per_g_K": 0.283, "mean_on_site_force_constant_N_per_m": {"Pb": 109, "Cd": 119, "O": 148, "Cl": 52}, "rms_displacement_along_one_axis_at_298_K_Å": {"Pb": 0.132, "Cd": 0.13, "O": 0.119, "Cl": 0.151}, "rms_displacement_along_one_axis_at_0_K_Å": {"Pb": 0.039, "Cd": 0.044, "O": 0.059, "Cl": 0.065}, "rms_displacement_by_axis_at_298_K_Å": {"Pb": {"a": 0.139, "b": 0.131, "c": 0.125}, "Cd": {"a": 0.129, "b": 0.137, "c": 0.122}, "O": {"a": 0.124, "b": 0.125, "c": 0.106}, "Cl": {"a": 0.147, "b": 0.155, "c": 0.149}}}, "structure": {"cell": {"a": 6.37, "b": 12.135, "c": 5.972, "beta": 95.63}, "sites": [["Pb", "4e", 0.1719, 0.1444, 0.3228], ["Cd", "4e", 0.4676, 0.6514, 0.6263], ["O", "4e", 0.3518, 0.2456, 0.5933], ["Cl", "4e", 0.0892, 0.6565, 0.7091], ["Cl", "4e", 0.3792, 0.5389, 0.2353]], "relaxed_in": "r²SCAN", "starting_structure": "a calculated one from the Open Quantum Materials Database"}, "ground_state": {"method": "r²SCAN", "program": "dft", "energy_above_hull_meV_per_atom": 1, "magnetic_order": "none"}, "notes_on_the_results": {"notes": ["The zone's boundary is listed only where a wave doubles the cell. The softest mode there has 58% of its kinetic energy on Pb, 27% on Cd and 11% on Cl, and moves the atoms mostly along c."]}, "run_times": {"this_property": ["r²SCAN single point, 33 runs (20 atoms, 32 k-points): 27 to 37 s each on 4 vCPUs (AMD EPYC), summing to 17 min.", "r²SCAN single point, 106 runs (40 atoms, 16 k-points): 21 to 47 s each on 16 vCPUs, summing to 53 min.", "r²SCAN DFPT permittivity and Born charges with their ground state (20 atoms, 24 k-points, further k-points of its own for the field's response): 3.3 min on 4 vCPUs (Intel Xeon).", "phonopy, phonon spectrum and thermal properties from given force constants (20 atoms): 4 s on 4 vCPUs (AMD EPYC).", "phonopy, phonon density of states from given force constants (20 atoms): 2 s on 4 vCPUs (AMD EPYC).", "phonopy, phonon dispersion from given force constants (20 atoms): 1 s on 4 vCPUs (AMD EPYC).", "Together these used 15 vCPU-hours."]}}